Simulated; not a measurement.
{"formula": "C13H13NO2S", "space_group": "P2_1", "property": "refractive index and optical absorption", "method": {"name": "r²SCAN+rVV10 by independent particles, moved to HSE06's gap, without excitons, local fields, phonons or spin–orbit coupling", "program": "dft", "known_error": "In our tests on three crystals of molecules or rare-gas atoms the refractive index was 6 to 9% too high, partly because their relaxed cells are denser than the measured ones."}, "notes": ["Local fields, which are strong in a molecule or a molecular ion, would lower the index most along its bonds, and can halve the birefringence, though they hardly changed a carbonate's.", "The onsets rest on HSE06's gap, which is too narrow in such crystals, and leave out excitons, which lower a real edge and so take back much of that error, or reverse it. In our two tests, that gap lay 0.3 and 0.4 eV above the measured edge of absorption.", "Coordinates of k are in the reciprocal axes of the conventional cell.", "The remaining notes are on the crystal's structure and ground state.", "In a crystal of molecules, the gap in r²SCAN+rVV10 was typically 35 to 45% narrower than by G₀W₀ in our tests."], "values": {"refractive_index_at_long_wavelengths": 1.83, "electronic_permittivity": 3.35, "refractive_index_at_589_nm": 1.9, "refractive_index_at_589_nm_by_polarisation": {"along b": 1.7, "nearly perpendicular to the bc plane": 1.87, "at 4° from c": 2.11}, "birefringence_at_long_wavelengths": 0.355, "birefringence_at_589_nm": 0.413, "abbe_number": 14, "onset_of_direct_absorption_at_1_per_μm_eV": 3.29, "onset_above_band_gap_eV": 0.0, "onset_of_direct_absorption_at_10_per_μm_eV": 3.43, "direct_absorption_at_589_nm_per_μm": 0, "efficiency_of_an_ideal_solar_cell_0.5_μm_thick_by_direct_absorption_percent": 2.3}, "structure": {"cell": {"a": 5.416, "b": 7.932, "c": 13.321, "beta": 98.15}, "sites": [["C", "2a", -0.0116, 0, 0.4832], ["C", "2a", 0.0344, 0.5727, 0.951], ["C", "2a", 0.1017, 0.9374, 0.4031], ["C", "2a", 0.0979, 0.9765, 0.5824], ["C", "2a", 0.1995, 0.6696, 0.9074], ["C", "2a", 0.3245, 0.8896, 0.6049], ["C", "2a", 0.3317, 0.8521, 0.4248], ["C", "2a", 0.3556, 0.7042, 0.0781], ["C", "2a", 0.3827, 0.7451, 0.9803], ["C", "2a", 0.3821, 0.2591, 0.2708], ["C", "2a", 0.4408, 0.8283, 0.5261], ["C", "2a", 0.459, 0.7915, 0.3437], ["C", "2a", 0.4845, 0.2586, 0.827], ["H", "2a", 0.0096, 0.0257, 0.6446], ["H", "2a", 0.1241, 0.0018, 0.0849], ["H", "2a", 0.1057, 0.9078, 0.2626], ["H", "2a", 0.1867, 0.5669, 0.5336], ["H", "2a", 0.1879, 0.6874, 0.8263], ["H", "2a", 0.2158, 0.3003, 0.3019], ["H", "2a", 0.3409, 0.2563, 0.1886], ["H", "2a", 0.3713, 0.3653, 0.8461], ["H", "2a", 0.3549, 0.1581, 0.7973], ["H", "2a", 0.3607, 0.2297, 0.6348], ["H", "2a", 0.3835, 0.2612, 0.4598], ["H", "2a", 0.4362, 0.1334, 0.2995], ["H", "2a", 0.5292, 0.8285, 0.9626], ["O", "2a", 0.0104, 0.4597, 0.6925], ["O", "2a", 0.4158, 0.8739, 0.7051], ["N", "2a", 0.3676, 0.8129, 0.2502], ["S", "2a", 0.1021, 0.5737, 0.0806]], "relaxed_in": "r²SCAN+rVV10", "starting_structure": "a measured one from the Crystallography Open Database"}, "ground_state": {"method": "r²SCAN+rVV10", "program": "dft", "energy_above_hull_meV_per_atom": 223, "magnetic_order": "none"}, "notes_on_the_results": {"notes": ["Every transition is moved up by 0.78 eV, which makes the least direct gap 3.29 eV, as in HSE06. That is also its band gap.", "The transition across r²SCAN+rVV10's least direct gap, at the zone-boundary point k = (0, 0, 0.5), is weak: its Kane energy 2|p|²/m is 0.52 eV, as a mean over polarisations. The first transition at that point whose mean Kane energy is 1 eV or more lies 1.66 eV higher.", "Some polarisation reaches 1 per μm at 3.29 eV, and at 3.51 eV all of them do, a spread of 0.22 eV. The first polarisation lies at 18° from a and the last at 35° from c, 81° apart.", "Up to 10 eV, the mean ε₂, smoothed by 0.1 eV, has 5 peaks, of which the lowest in energy and the most prominent are 2.4 at 3.6 eV, 3.9 at 4.9 eV, 4.0 at 5.2 eV and 3.8 at 5.9 eV.", "The remaining notes are on the crystal's structure and ground state.", "Its volume ends 8% smaller than in the measured structure from which it began. The calculation leaves out thermal and zero-point expansion."]}, "run_times": {"this_property": ["HSE06 single point with band energies (60 atoms, 24 k-points, bands at 4 k-points): 54 s on 32 vCPUs (Intel Xeon).", "r²SCAN+rVV10 single point with independent-particle optics (60 atoms, 30 k-points, 229 bands, k·p interpolation between the k-points): 48 s on 16 vCPUs (Intel Xeon).", "r²SCAN+rVV10 single point with independent-particle optics (60 atoms, 30 k-points, 1 k-point for the optics, 83 empty bands): 33 s on 16 vCPUs (Intel Xeon).", "Together these used 50 vCPU-minutes."]}}